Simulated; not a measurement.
{"material": "amorphous Si₇₃H₁₆B₁₁ at 2.262 g/cm³", "family": "covalent amorphous films", "design": {"base": "Si", "second": "B", "second_percent": 11, "third": "H", "third_percent": 16, "fourth": null, "fourth_percent": 0, "packing": 100}, "nominal_atomic_percent": {"B": 11.0, "H": 16.0, "Si": 73.0}, "method": "One cell of this glass, which learned potentials quenched from the melt and DFT then relaxed. One cell's values scatter about the glass's. Springs hindered gas molecules from forming while it was hot, and where there is Si they also hinder any O from bonding to C or H. The density is an input. So fast a quench leaves far more dangling bonds than a real film has, and the composition may really crystallise or unmix. VASP then calculated the cells in r²SCAN+rVV10 at one k-point, without spin. A cell counts as relaxed if no force is over 0.15 eV/Å. A learned potential proposes how the ions follow a strain or a field, and directions in which it slides are pinned. That can leave one cell's modulus a fifth too high. The moduli are Voigt's averages, an upper bound. Neighbours are counted within 0.4 Å of the sum of their covalent radii but not across four-membered rings, and their means are over the atoms other than hydrogen. The mean bond length averages each kind of bond's median, and leaves out bonds to hydrogen. The formation energy is from the elements' crystals and molecules, whose runs had their own cutoff and k-meshes, with no correction. The electrons' responses are plain r²SCAN's. The spectrum is of independent electrons on a finer mesh, with the empty bands raised by HSE06's shift. The index is at 633 nm, from ε∞ in a finite field, with that spectrum's dispersion. A defect's absorption can pull a cell's index below √ε∞.", "check_against_measurements": {"summary": "Against measurements on deposited films, at their measured densities, this method's mean error, and its root-mean-square error in a change, were: Young's modulus 15% high and 31% (9 cases, and 4 with no value); index 31% high and 76% (10 cases, and 7 with no value); dielectric constant κ 4% low and 23% (13 cases, and 1 with no value). Over amorphous materials of all sorts, they were 1% high and 2% for 50 bond lengths, and 1% high and 13% for 53 coordination numbers. The index did no better than predicting no change. No formation energy or thermal conductivity was compared.", "properties": {"Young's modulus": {"bar": "missed, with an error in a change of 31%, against a bar of 22% and 143% for predicting no change", "least_change_taken_as_resolved": "37%"}, "dielectric constant κ": {"bar": "missed, with an error in a change of 23%, against a bar of 15% and 40% for predicting no change", "least_change_taken_as_resolved": "27%"}, "mean bond length": {"bar": "missed, with an error in a change of 2.7% among films, against a bar of 2% and 22% for predicting no change", "least_change_taken_as_resolved": "4%"}, "mean coordination number": {"bar": "missed, with an error in a change of 13% (15% among films), against a bar of 10% and 69% for predicting no change", "least_change_taken_as_resolved": "17%"}}, "failed": {"refractive index": "an error in a change of 76%, against a bar of 3.5% and 18% for predicting no change"}}, "atoms_in_the_cell": {"B": 12, "H": 18, "Si": 81}, "density_g_per_cm3": 2.262, "youngs_modulus_gpa": 103.407, "mean_coordination": 4.054, "mean_bond_length_angstrom": 2.27, "formation_energy_ev_per_atom": 0.247, "pressure_gpa": 1.989, "bulk_modulus_gpa": 80.038, "shear_modulus_gpa": 40.247, "failures": [], "structure_from_the_learned_potential": {"cubic_cell_side_angstrom": 12.116, "positions_angstrom": {"B": [[1.914, 7.778, 10.2], [10.958, 2.406, 3.588], [10.575, 1.327, 4.951], [10.961, 7.272, 4.239], [4.201, 8.405, 7.234], [4.919, 7.288, 6.147], [1.768, 8.337, 11.802], [1.084, 7.402, 1.006], [5.621, 4.133, 5.376], [5.711, 7.706, 7.72], [7.404, 9.472, 3.853], [10.012, 2.961, 5.014]], "H": [[6.749, 8.612, 4.351], [8.296, 4.747, 4.753], [10.507, 3.925, 5.528], [8.835, 2.997, 4.838], [6.899, 6.623, 4.342], [0.978, 1.221, 2.237], [5.238, 7.547, 3.351], [5.698, 4.664, 4.29], [8.859, 6.37, 6.141], [11.827, 3.243, 3.656], [10.572, 6.678, 5.193], [6.028, 6.8, 6.796], [5.406, 7.769, 5.181], [12.111, 7.898, 1.218], [6.55, 4.385, 6.105], [11.479, 0.794, 5.56], [11.801, 6.522, 3.639], [4.911, 1.804, 1.087]], "Si": [[3.542, 0.049, 9.89], [0.707, 5.45, 0.527], [4.107, 10.922, 4.155], [8.493, 10.768, 11.225], [1.099, 6.725, 4.549], [10.773, 4.274, 0.394], [1.723, 5.71, 10.466], [0.97, 2.062, 9.408], [10.064, 2.439, 1.733], [1.751, 10.237, 0.497], [8.357, 4.751, 8.759], [8.613, 2.173, 10.144], [6.39, 11.625, 11.41], [11.029, 9.285, 4.678], [5.613, 2.166, 5.086], [7.572, 8.331, 8.2], [5.303, 3.278, 10.665], [11.665, 10.868, 1.091], [12.019, 8.381, 9.855], [3.442, 5.391, 8.242], [6.831, 1.828, 11.676], [4.034, 0.677, 1.554], [3.039, 3.509, 2.96], [1.889, 1.113, 5.168], [0.267, 0.948, 3.54], [2.091, 7.757, 2.722], [8.851, 10.099, 5.036], [11.926, 10.401, 8.608], [1.911, 3.493, 0.917], [2.626, 7.604, 8.2], [10.038, 11.733, 8.19], [5.309, 10.873, 1.184], [7.681, 2.355, 1.709], [0.077, 10.769, 3.323], [10.23, 8.018, 11.349], [3.783, 1.308, 3.85], [4.736, 8.669, 0.589], [2.545, 0.227, 11.972], [2.092, 11.41, 6.593], [9.98, 1.755, 6.935], [5.121, 10.523, 9.705], [6.056, 1.386, 7.268], [8.259, 8.738, 2.225], [0.384, 9.787, 6.429], [8.01, 2.548, 7.923], [4.485, 4.924, 1.717], [11.797, 3.014, 7.745], [10.055, 4.063, 10.295], [6.969, 8.051, 0.322], [11.934, 4.877, 9.109], [7.437, 5.803, 0.161], [9.042, 0.201, 4.57], [9.534, 6.9, 2.825], [9.668, 6.227, 0.615], [1.539, 3.069, 6.329], [3.996, 8.417, 10.488], [0.887, 7.572, 6.698], [9.039, 6.652, 7.585], [6.607, 5.141, 10.229], [0.907, 1.85, 11.732], [11.311, 6.896, 8.133], [8.151, 8.63, 10.441], [2.272, 10.07, 2.866], [7.116, 1.026, 3.61], [4.259, 7.168, 2.313], [1.528, 11.993, 8.777], [6.78, 4.511, 1.943], [4.16, 5.388, 5.995], [5.105, 6.65, 9.314], [6.03, 11.174, 7.557], [9.729, 9.73, 0.752], [4.143, 10.245, 6.416], [2.204, 4.7, 4.806], [4.528, 1.963, 8.916], [6.267, 10.956, 3.263], [7.793, 5.64, 3.714], [11.06, 0.826, 0.251], [3.534, 4.447, 11.673], [8.25, 10.376, 7.302], [2.708, 3.202, 8.331], [9.851, 0.295, 10.415]]}}, "structure_relaxed_by_dft": {"cubic_cell_side_angstrom": 12.116, "positions_angstrom": {"B": [[1.876, 7.779, 10.195], [10.969, 2.364, 3.619], [10.586, 1.304, 5.003], [11.028, 7.258, 4.144], [4.119, 8.239, 7.179], [5.095, 7.254, 6.145], [1.747, 8.422, 11.806], [1.079, 7.499, 1.015], [5.634, 4.259, 5.408], [5.779, 7.578, 7.693], [7.413, 9.457, 3.841], [10.029, 2.963, 5.034]], "H": [[6.759, 8.58, 4.316], [8.312, 4.709, 4.713], [10.539, 3.916, 5.567], [8.845, 2.997, 4.859], [6.971, 6.647, 4.299], [1.017, 1.177, 2.253], [5.269, 7.564, 3.337], [5.751, 4.71, 4.287], [8.914, 6.368, 6.078], [11.861, 3.194, 3.682], [10.678, 6.488, 4.997], [6.095, 6.664, 6.815], [5.615, 7.623, 5.154], [12.078, 7.95, 1.239], [6.556, 4.524, 6.149], [11.48, 0.736, 5.602], [11.746, 6.729, 3.267], [4.994, 1.821, 1.167]], "Si": [[3.539, 0.03, 9.934], [0.721, 5.518, 0.593], [4.088, 10.829, 4.125], [8.485, 10.78, 11.22], [0.988, 6.749, 4.518], [10.858, 4.239, 0.482], [1.67, 5.727, 10.517], [0.961, 2.032, 9.421], [10.066, 2.408, 1.774], [1.746, 10.297, 0.49], [8.316, 4.703, 8.691], [8.556, 2.202, 10.182], [6.378, 11.62, 11.432], [11.014, 9.269, 4.684], [5.581, 2.25, 5.13], [7.594, 8.306, 8.167], [5.284, 3.279, 10.699], [11.659, 10.881, 1.086], [12.005, 8.43, 9.837], [3.44, 5.34, 8.279], [6.794, 1.823, 11.717], [4.058, 0.725, 1.595], [2.988, 3.589, 2.972], [1.927, 1.092, 5.164], [0.29, 0.927, 3.552], [2.109, 7.756, 2.754], [8.848, 10.079, 5.044], [11.914, 10.439, 8.594], [1.865, 3.523, 0.933], [2.56, 7.478, 8.231], [10.02, 11.763, 8.209], [5.284, 10.892, 1.218], [7.686, 2.356, 1.733], [0.042, 10.758, 3.333], [10.233, 8.046, 11.307], [3.772, 1.478, 3.84], [4.734, 8.681, 0.583], [2.556, 0.293, 12.018], [2.129, 11.358, 6.557], [9.983, 1.75, 6.996], [5.118, 10.507, 9.724], [5.986, 1.348, 7.269], [8.254, 8.735, 2.181], [0.375, 9.785, 6.433], [7.977, 2.484, 7.935], [4.47, 4.937, 1.707], [11.791, 3.012, 7.799], [10.007, 4.109, 10.405], [6.953, 8.052, 0.288], [11.878, 4.918, 9.15], [7.427, 5.806, 0.152], [9.032, 0.189, 4.606], [9.558, 6.867, 2.753], [9.689, 6.222, 0.508], [1.542, 3.047, 6.352], [3.953, 8.42, 10.499], [0.866, 7.554, 6.686], [9.053, 6.62, 7.536], [6.613, 5.13, 10.221], [0.88, 1.871, 11.739], [11.286, 6.929, 8.142], [8.144, 8.647, 10.407], [2.226, 10.078, 2.849], [7.106, 1.069, 3.666], [4.273, 7.182, 2.313], [1.559, 11.984, 8.749], [6.773, 4.516, 1.938], [4.043, 5.384, 6.018], [5.087, 6.644, 9.332], [5.994, 11.105, 7.545], [9.745, 9.728, 0.742], [4.132, 10.104, 6.374], [2.098, 4.733, 4.829], [4.532, 1.935, 8.967], [6.294, 10.986, 3.27], [7.84, 5.634, 3.685], [11.051, 0.836, 0.257], [3.491, 4.453, 11.675], [8.244, 10.389, 7.309], [2.703, 3.167, 8.367], [9.849, 0.325, 10.428]]}}, "run_times": ["melt and quenches on learned NEPs in LAMMPS, and an anneal on PET-MAD-S 1.6, 6 runs (111 to 112 atoms): 2,701 to 2,792 s each on 4 vCPUs (Intel Xeon).", "r²SCAN+rVV10 relaxation in VASP, 6 runs (111 to 112 atoms): 260 to 1,132 s each on 16 vCPUs (AMD EPYC, Intel Xeon).", "r²SCAN response to a field in VASP, 2 runs (111 to 112 atoms): 1,750 to 3,925 s each on 16 vCPUs (AMD EPYC).", "r²SCAN+rVV10 force constants in VASP (112 atoms): 281 s on 16 vCPUs (Intel Xeon).", "r²SCAN+rVV10 elastic constants in VASP, 6 runs (111 to 112 atoms): 452 to 1,331 s each on 16 vCPUs (AMD EPYC, Intel Xeon).", "HSE06 levels in VASP, 4 runs (111 to 112 atoms): 49 to 68 s each on 16 vCPUs (Intel Xeon).", "r²SCAN optical spectrum in VASP, 4 runs (111 to 112 atoms): 251 to 594 s each on 16 vCPUs (AMD EPYC, Intel Xeon).", "r²SCAN response to a field in VASP, with no result, 2 runs: 40 to 68 s each on 16 vCPUs (AMD EPYC, Intel Xeon).", "r²SCAN+rVV10 force constants in VASP, with no result: 346 s on 16 vCPUs (AMD EPYC)."]}